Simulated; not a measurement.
{"material": "amorphous Zr₆₁Hf₃₉ oxide", "family": "amorphous high-κ oxides", "design": {"base": "Hf", "second": "Zr", "second_percent": 61, "third": null, "third_percent": 0, "fourth": null, "fourth_percent": 0, "nitrogen": 0}, "nominal_atomic_percent": {"Hf": 13.0, "O": 66.67, "Zr": 20.33}, "method": "One cell of this glass, which learned potentials quenched from the melt and DFT then relaxed. One cell's values scatter about the glass's. Springs kept the hot anions from pairing. So fast a quench leaves more disorder than a real glass has, and the composition may really crystallise or unmix. VASP then calculated the cells in r²SCAN+rVV10 at one k-point, without spin. A learned potential proposes how the ions follow a strain or a field, and directions in which it slides are pinned. That can leave one cell's modulus a fifth too high. The moduli are Voigt's averages, an upper bound. Neighbours are counted within 1.32 times the cation's usual distance to its three nearest anions, and their means are over the cations. The mean bond length averages each kind of bond's median. The formation energy is from the elements' crystals and molecules, with no correction. The electrons' responses are plain r²SCAN's. The spectrum is of independent electrons on a finer mesh, with the empty bands raised by HSE06's shift. Tauc's line is fitted where α is 30,000 to 200,000 per cm, and no gap is given where it ends well below the cells' lowest transitions. The index is at 633 nm, from ε∞ in a finite field, with that spectrum's dispersion.", "check_against_measurements": {"summary": "Against measurements on dense films and bulk glasses of oxides and oxynitrides, this method's mean error, and its root-mean-square error in a change, were: density 1% low and 5% (45 cases); Young's modulus 18% low and 21% (29 cases); index 1% high and 3% (34 cases); dielectric constant κ 3% low and 37% (76 cases); Tauc gap 13% low and 23% (31 cases, and 1 with no value). Over amorphous materials of all sorts, they were 1% high and 2% for 50 bond lengths, and 1% high and 13% for 53 coordination numbers. No formation energy or thermal conductivity was compared.", "properties": {"density": {"bar": "met", "least_change_taken_as_resolved": "12%"}, "Young's modulus": {"bar": "missed, with an error in a change of 21% (23% among films), against a bar of 11% and 64% for predicting no change", "least_change_taken_as_resolved": "26%"}, "refractive index": {"bar": "missed, with an error in a change of 4.1% among films, against a bar of 3.5% and 19% for predicting no change", "least_change_taken_as_resolved": "7%"}, "dielectric constant κ": {"bar": "missed, with an error in a change of 37% (45% among films), against a bar of 15% and 90% for predicting no change", "least_change_taken_as_resolved": "57%"}, "Tauc gap": {"bar": "missed, with an error in a change of 23%, against a bar of 9% and 39% for predicting no change", "least_change_taken_as_resolved": "26%"}, "mean bond length": {"bar": "missed, with an error in a change of 2.7% among films, against a bar of 2% and 22% for predicting no change", "least_change_taken_as_resolved": "4%"}, "mean coordination number": {"bar": "missed, with an error in a change of 13% (15% among films), against a bar of 10% and 69% for predicting no change", "least_change_taken_as_resolved": "17%"}}}, "known_limit": "In the comparison with measurements, five of nine films with much La or Zr had a calculated κ of 1.6 to 1.8 times the measured one, though two of LaLuO₃ had a third too little. So a rise in κ that comes from adding either may not be real.", "atoms_in_the_cell": {"Hf": 13, "O": 66, "Zr": 20}, "density_g_per_cm3": 7.187, "youngs_modulus_gpa": 139.816, "mean_coordination": 6.606, "mean_bond_length_angstrom": 2.118, "formation_energy_ev_per_atom": -3.693, "bulk_modulus_gpa": 127.205, "shear_modulus_gpa": 53.089, "failures": [], "structure_from_the_learned_potential": {"cubic_cell_side_angstrom": 10.657, "positions_angstrom": {"Hf": [[10.648, 7.357, 3.296], [2.304, 10.365, 10.566], [4.283, 5.193, 8.515], [7.683, 2.024, 3.921], [4.772, 8.011, 0.714], [1.172, 2.548, 7.718], [7.48, 3.785, 7.023], [0.63, 10.06, 5.787], [8.644, 0.882, 6.836], [2.975, 5.749, 3.239], [6.958, 5.506, 4.227], [7.517, 0.834, 9.981], [7.067, 6.746, 8.922]], "O": [[3.627, 1.335, 0.307], [4.115, 3.301, 1.834], [5.502, 9.382, 6.48], [6.507, 2.705, 2.446], [5.755, 8.384, 9.58], [0.771, 5.359, 3.754], [4.848, 5.708, 4.419], [2.622, 5.987, 9.31], [8.382, 7.418, 10.346], [3.873, 9.579, 1.541], [6.527, 8.019, 1.688], [6.516, 5.476, 2.26], [1.376, 10.581, 1.749], [2.537, 10.516, 5.301], [7.909, 4.915, 8.674], [8.673, 9.967, 0.42], [8.321, 5.352, 5.969], [10.057, 7.057, 5.203], [9.104, 9.852, 5.727], [8.868, 5.595, 3.314], [8.476, 10.385, 8.5], [2.959, 8.434, 10.16], [3.262, 0.187, 8.669], [5.663, 5.784, 10.131], [8.896, 8.219, 2.722], [0.438, 0.981, 4.186], [0.522, 9.99, 9.893], [1.094, 3.147, 5.71], [0.076, 0.95, 7.051], [8.052, 2.27, 8.33], [3.965, 3.838, 10.065], [5.79, 0.572, 8.638], [6.235, 0.319, 3.37], [8.719, 0.438, 3.124], [0.386, 7.277, 9.497], [3.045, 3.915, 4.157], [0.301, 3.888, 0.15], [3.99, 6.428, 1.571], [3.622, 0.805, 3.273], [1.787, 7.713, 2.182], [1.93, 5.034, 1.499], [6.777, 7.389, 4.937], [0.495, 8.756, 7.289], [8.523, 4.676, 0.737], [10.329, 3.709, 8.049], [6.279, 0.056, 0.774], [10.382, 6.462, 1.393], [8.438, 7.805, 7.836], [3.362, 8.161, 7.253], [0.799, 5.705, 6.831], [0.703, 9.08, 4.017], [4.515, 9.019, 4.196], [9.021, 1.892, 0.197], [4.07, 1.926, 5.55], [1.273, 2.614, 2.333], [5.532, 3.637, 7.664], [8.815, 2.735, 5.735], [3.535, 5.604, 6.656], [1.672, 2.018, 9.643], [6.928, 1.043, 5.687], [9.385, 2.894, 2.99], [6.405, 3.736, 5.121], [6.106, 2.491, 10.438], [5.708, 6.516, 7.451], [3.143, 3.227, 7.686], [2.777, 7.315, 4.487]], "Zr": [[9.212, 3.602, 9.796], [4.326, 3.929, 5.738], [10.389, 4.417, 2.063], [5.656, 4.169, 0.898], [5.029, 1.298, 1.859], [7.564, 9.727, 2.092], [9.636, 8.894, 9.418], [2.323, 3.161, 0.567], [4.558, 7.455, 5.665], [4.382, 1.998, 9.013], [10.391, 4.791, 5.559], [4.654, 9.449, 8.282], [10.439, 1.091, 2.282], [5.041, 0.166, 5.05], [8.477, 7.931, 5.899], [1.648, 6.763, 0.348], [1.631, 7.157, 7.806], [2.682, 9.364, 3.307], [8.147, 6.581, 1.508], [2.2, 2.006, 4.3]]}}, "structure_relaxed_by_dft": {"cubic_cell_side_angstrom": 10.631, "positions_angstrom": {"Hf": [[10.628, 7.31, 3.306], [2.311, 10.312, 10.534], [4.289, 5.198, 8.508], [7.66, 2.022, 3.926], [4.74, 7.913, 0.691], [1.162, 2.543, 7.675], [7.457, 3.776, 7.025], [0.614, 10.06, 5.724], [8.608, 0.873, 6.841], [2.956, 5.744, 3.243], [6.935, 5.487, 4.245], [7.544, 0.873, 10.001], [7.066, 6.75, 8.904]], "O": [[3.603, 1.332, 0.287], [4.08, 3.267, 1.848], [5.529, 9.364, 6.454], [6.475, 2.717, 2.464], [5.735, 8.357, 9.56], [0.764, 5.328, 3.744], [4.832, 5.681, 4.427], [2.596, 5.941, 9.287], [8.354, 7.437, 10.347], [3.883, 9.528, 1.51], [6.493, 7.992, 1.661], [6.52, 5.461, 2.282], [1.353, 10.508, 1.722], [2.528, 10.484, 5.276], [7.899, 4.92, 8.668], [8.74, 10.006, 0.506], [8.273, 5.354, 5.975], [10.03, 7.021, 5.203], [9.063, 9.843, 5.712], [8.863, 5.568, 3.327], [8.448, 10.371, 8.523], [2.906, 8.357, 10.161], [3.276, 0.196, 8.648], [5.649, 5.802, 10.118], [8.849, 8.183, 2.765], [0.432, 0.972, 4.119], [0.54, 9.976, 9.818], [1.098, 3.117, 5.678], [0.059, 0.951, 7.026], [8.048, 2.279, 8.354], [3.971, 3.839, 10.048], [5.824, 0.594, 8.635], [6.219, 0.325, 3.364], [8.692, 0.434, 3.135], [0.359, 7.247, 9.433], [3.014, 3.912, 4.146], [0.344, 4.063, 0.058], [4.065, 6.295, 1.594], [3.602, 0.793, 3.237], [1.834, 7.608, 2.194], [1.932, 5.005, 1.527], [6.758, 7.383, 4.904], [0.512, 8.724, 7.209], [8.512, 4.664, 0.742], [10.273, 3.716, 7.938], [6.301, 0.064, 0.773], [10.338, 6.46, 1.399], [8.414, 7.823, 7.824], [3.396, 8.15, 7.265], [0.835, 5.679, 6.79], [0.692, 9.047, 3.981], [4.508, 8.994, 4.172], [9.101, 1.932, 0.239], [4.038, 1.914, 5.527], [1.202, 2.588, 2.242], [5.519, 3.634, 7.681], [8.78, 2.723, 5.731], [3.526, 5.609, 6.663], [1.603, 2.034, 9.615], [6.891, 1.053, 5.698], [9.335, 2.882, 2.993], [6.374, 3.721, 5.14], [6.1, 2.491, 10.458], [5.726, 6.498, 7.421], [3.137, 3.214, 7.661], [2.758, 7.302, 4.516]], "Zr": [[9.224, 3.649, 9.75], [4.282, 3.908, 5.731], [10.355, 4.386, 2.057], [5.608, 4.191, 0.948], [5.022, 1.298, 1.834], [7.53, 9.688, 2.121], [9.619, 8.878, 9.407], [2.305, 3.178, 0.535], [4.561, 7.444, 5.65], [4.4, 2.007, 8.999], [10.351, 4.757, 5.568], [4.692, 9.453, 8.253], [10.347, 1.047, 2.162], [5.005, 0.168, 5.032], [8.456, 7.918, 5.879], [1.58, 6.69, 0.321], [1.648, 7.145, 7.756], [2.669, 9.322, 3.274], [8.124, 6.565, 1.526], [2.166, 1.995, 4.224]]}}, "run_times": ["melt and quench on the learned potential PET-MAD-S 1.6, 6 runs (99 to 102 atoms): 3,429 to 4,422 s each on 4 vCPUs (Intel Xeon).", "r²SCAN+rVV10 relaxation in VASP, 6 runs (99 to 102 atoms): 309 to 1,615 s each on 16 vCPUs (AMD EPYC, Intel Xeon).", "r²SCAN response to a field in VASP, 4 runs (99 to 102 atoms): 1,463 to 2,688 s each on 16 vCPUs (AMD EPYC).", "r²SCAN+rVV10 force constants in VASP, 4 runs (99 to 102 atoms): 543 to 850 s each on 16 vCPUs (AMD EPYC, Intel Xeon).", "r²SCAN+rVV10 elastic constants in VASP, 6 runs (99 to 102 atoms): 685 to 1,283 s each on 16 vCPUs (AMD EPYC, Intel Xeon).", "HSE06 levels in VASP, 4 runs (99 to 102 atoms): 175 to 285 s each on 16 vCPUs (AMD EPYC, Intel Xeon).", "r²SCAN optical spectrum in VASP, 4 runs (99 to 102 atoms): 553 to 1,111 s each on 16 vCPUs (AMD EPYC, Intel Xeon)."]}